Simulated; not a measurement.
{"formula": "Pt7Cu2", "space_group": "P-31m", "property": "plasma frequency and Fermi velocity", "method": {"name": "r²SCAN", "program": "The DFT code and BoltzTraP2 26.3.1", "known_error": "In our tests on 28 metals, its plasma frequencies missed the measured ones by 13% in the median and were mostly too high, most of all in the magnets Fe and FeSn, at 1.7 and 2.6 times the measured."}, "notes": ["BoltzTraP2 interpolated the bands from 3456 irreducible k-points. The sums over the Fermi surface are at 300 K, without spin–orbit coupling. The plasma frequency is Drude's, unscreened. All electrons are taken to have one mean free path λ, which isn't calculated. Correlations that make electrons heavier are left out."], "structure": {"cell": {"a": 4.737, "c": 6.75}, "sites": [["Pt", "1a", 0, 0, 0], ["Pt", "6k", 0.3351, 0, 0.3236], ["Cu", "2c", "1/3", "2/3", 0]], "relaxed_in": "r²SCAN", "starting_structure": "a calculated one from the Alexandria database"}, "values": {"plasma_frequency_eV": 5.99, "rms_fermi_velocity_1e5_m_per_s": 4.82, "resistivity_times_mean_free_path_1e-16_ohm_m2": 7.49, "lowest_plasma_frequency_eV": 5.48, "highest_plasma_frequency_eV": 6.23, "resistivity_times_mean_free_path_along_best_axis_1e-16_ohm_m2": 7.22, "resistivity_times_mean_free_path_along_worst_axis_1e-16_ohm_m2": 8.11}, "ground_state": {"method": "r²SCAN", "program": "dft", "energy_above_hull_meV_per_atom": 25, "magnetic_order": "none"}, "notes_on_the_results": {"notes": ["The plasma frequency is 6.23 eV in the ab plane and 5.48 along c, with a root mean square of 5.99. On their own k-mesh, these sums have 0.86 states per eV and atom at the Fermi level.", "The resistivity times λ is 7.22 × 10⁻¹⁶ Ω m² in the ab plane and 8.11 along c, with a harmonic mean of 7.49."]}, "run_times": {"this_property": ["r²SCAN single point with band energies (9 atoms, 384 k-points, bands at 80 k-points): 17 s on 4 vCPUs (AMD EPYC).", "r²SCAN single point with band energies, 12 runs (9 atoms, 384 k-points): from 11 s (bands at 185 k-points) to 36 s (bands at 864 k-points) on 16 vCPUs (AMD EPYC), summing to 4.3 min.", "BoltzTraP2, band interpolation and Boltzmann transport, 4 runs (9 atoms, 11 bands): from 12 s (185 irreducible k-points) to 24 s (1,233 irreducible k-points) on 4 vCPUs (AMD EPYC), summing to 70 s.", "BoltzTraP2, band interpolation and Boltzmann transport (9 atoms, 11 bands, 3,456 irreducible k-points): 88 s on 32 vCPUs (AMD EPYC).", "Together these used 2.0 vCPU-hours."]}}